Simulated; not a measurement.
{"material": "amorphous Ho₀.₇Ga₀.₃O₁.₅ on 4H-SiC", "family": "amorphous insulators on GaN and silicon carbide", "design": {"channel": "4H-SiC", "host": "Ho", "guest": "Ga", "share": 0.3, "nitrogen": 0}, "what": "one periodic stack of amorphous Ho₀.₇Ga₀.₃O₁.₅ and 4H-SiC(0001), with two interfaces", "formula": "Ga12Ho28C120H24O72Si120", "method": "Quenched from the melt with the learned potential PET-MAD, and partly relaxed in r²SCAN (our DFT code) with the channel's inner planes held. The barriers use this stack's line-up, HSE06 edges for the channel, and dielectric-dependent PBE0 edges for the vibrating glass. The channel is two mirrored halves, whose backs are capped with hydrogen and face each other across a gap.", "check_against_measurements": {"summary": "Barriers for holes were compared with 18 photoemission values from three groups, mostly of simple oxides on GaN. A change of insulator within one group's values was 0.63 eV off, against 1.03 eV for predicting no change, but among the metal oxides alone it was hardly better than predicting no change. Barriers for electrons failed the same check (1.6 eV off, no better than no change), and oxynitrides, the interface's own dipole and the other properties are unchecked.", "properties": {"barrier for holes": {"bar": "missed, with an error in a change of 0.63 eV, where 0.5 was allowed and predicting no change gives 1.03", "least_change_taken_as_resolved": "0.65 eV"}}, "failed": {"barrier for electrons": "an error in a change of 1.63 eV, against a bar of 0.50 and 1.60 for predicting no change"}}, "known_limit": "Against 12 measured cases on GaN and SiC, ten of this method's conduction edges were within about 0.8 eV, as often high as low. MgO's was about 3 eV too low, and that of an oxide of Al and Ti 1.5 eV too high. So a change in the barrier for electrons between insulators was no better than predicting none. Where our DFT code holds a lanthanide's 4f shell in the core, it uses pslibrary's PAW files with an added f projector. That projector was set by agreement with VASP, so a repeat in VASP isn't wholly independent.", "caveats": ["The learned potential treated Ho as Y. DFT has Ho with its 4f shell in the core, so the edges leave out any 4f levels.", "By our own rule, a cell is partly crystallised if its cations' strongest Bragg peak is over half a perfect crystal's. Glassy ones have 0.15 to 0.4 of it, and some lie between.", "The hybrid's gaps of these glasses can miss those of real films by about 2 eV either way. Silica's is 9.9 eV against a measured 8.9 (Afanas'ev and Stesmans, 2000), and MgO's barriers on GaN are 2.3 eV for holes and 0.1 for electrons, against a measured 1.2 and 2.8 (Supardan and colleagues, 2019)."], "quench_ps": 13.8, "partly_crystallised": false, "strongest_bragg_peak_of_the_cations": 0.327, "barriers_ev": {"electrons": -0.623, "holes": 2.855}, "r2scan_gap_at_one_k_point_ev": 1.721, "largest_force_left_ev_angstrom": 0.084, "structure_from_learned_potential": {"lattice_angstrom": [[9.228, 5.328, 0.0], [-9.228, 5.328, 0.0], [0.0, 0.0, 46.305]], "sites_fractional": [["Si", 0.9997, 0.4962, 0.5903], ["Si", 0.1665, 0.8331, 0.5934], ["Si", 0.002, 0.0042, 0.5928], ["Si", 0.1668, 0.3326, 0.5951], ["Si", 0.3344, 0.667, 0.5925], ["Si", 0.3409, 0.1714, 0.5953], ["Si", 0.5052, 0.5034, 0.591], ["Si", 0.6639, 0.8318, 0.5902], ["Si", 0.5014, 0.999, 0.5934], ["Si", 0.6689, 0.3323, 0.5912], ["Si", 0.8345, 0.662, 0.5898], ["Si", 0.8311, 0.1637, 0.5913], ["C", 0.1676, 0.6668, 0.5786], ["C", 0.3348, 0.0016, 0.5806], ["C", 0.1718, 0.1693, 0.5805], ["C", 0.3327, 0.4994, 0.5795], ["C", 0.4977, 0.8329, 0.5782], ["C", 0.5022, 0.3337, 0.5785], ["C", 0.6698, 0.6682, 0.577], ["C", 0.8337, 0.9988, 0.5779], ["C", 0.6648, 0.1638, 0.5781], ["C", 0.8345, 0.4966, 0.5769], ["C", 0.0018, 0.8354, 0.579], ["C", 0.0016, 0.3303, 0.5787], ["Si", 0.1671, 0.667, 0.5377], ["Si", 0.3336, 0.0007, 0.5386], ["Si", 0.1681, 0.1675, 0.5386], ["Si", 0.3323, 0.4995, 0.5381], ["Si", 0.4991, 0.8334, 0.5375], ["Si", 0.4997, 0.3327, 0.5377], ["Si", 0.6672, 0.667, 0.5369], ["Si", 0.8336, 0.9998, 0.5374], ["Si", 0.6658, 0.1658, 0.5375], ["Si", 0.8333, 0.4991, 0.5368], ["Si", 0.0007, 0.8343, 0.5379], ["Si", 0.0008, 0.3326, 0.5377], ["C", 0.1667, 0.5, 0.524], ["C", 0.3333, 0.8333, 0.524], ["C", 0.1667, 1.0, 0.524], ["C", 0.3333, 0.3333, 0.524], ["C", 0.5, 0.6667, 0.524], ["C", 0.5, 0.1667, 0.524], ["C", 0.6667, 0.5, 0.524], ["C", 0.8333, 0.8333, 0.524], ["C", 0.6667, 1.0, 0.524], ["C", 0.8333, 0.3333, 0.524], ["C", 0.0, 0.6667, 0.524], ["C", 0.0, 0.1667, 0.524], ["Si", 0.1667, 0.5, 0.4831], ["Si", 0.3333, 0.8333, 0.4831], ["Si", 0.1667, 1.0, 0.4831], ["Si", 0.3333, 0.3333, 0.4831], ["Si", 0.5, 0.6667, 0.4831], ["Si", 0.5, 0.1667, 0.4831], ["Si", 0.6667, 0.5, 0.4831], ["Si", 0.8333, 0.8333, 0.4831], ["Si", 0.6667, 1.0, 0.4831], ["Si", 0.8333, 0.3333, 0.4831], ["Si", 0.0, 0.6667, 0.4831], ["Si", 0.0, 0.1667, 0.4831], ["C", 0.1667, 0.6667, 0.4695], ["C", 0.3333, 0.0, 0.4695], ["C", 0.1667, 0.1667, 0.4695], ["C", 0.3333, 0.5, 0.4695], ["C", 0.5, 0.8333, 0.4695], ["C", 0.5, 0.3333, 0.4695], ["C", 0.6667, 0.6667, 0.4695], ["C", 0.8333, 0.0, 0.4695], ["C", 0.6667, 0.1667, 0.4695], ["C", 0.8333, 0.5, 0.4695], ["C", 0.0, 0.8333, 0.4695], ["C", 0.0, 0.3333, 0.4695], ["Si", 0.1667, 0.6667, 0.4287], ["Si", 0.3333, 0.0, 0.4287], ["Si", 0.1667, 0.1667, 0.4287], ["Si", 0.3333, 0.5, 0.4287], ["Si", 0.5, 0.8333, 0.4287], ["Si", 0.5, 0.3333, 0.4287], ["Si", 0.6667, 0.6667, 0.4287], ["Si", 0.8333, 0.0, 0.4287], ["Si", 0.6667, 0.1667, 0.4287], ["Si", 0.8333, 0.5, 0.4287], ["Si", 0.0, 0.8333, 0.4287], ["Si", 0.0, 0.3333, 0.4287], ["C", 1.0, 0.5, 0.4152], ["C", 0.1667, 0.8333, 0.4152], ["C", 0.0, 0.0, 0.4152], ["C", 0.1667, 0.3333, 0.4152], ["C", 0.3333, 0.6667, 0.4152], ["C", 0.3333, 0.1667, 0.4152], ["C", 0.5, 0.5, 0.4152], ["C", 0.6667, 0.8333, 0.4152], ["C", 0.5, 1.0, 0.4152], ["C", 0.6667, 0.3333, 0.4152], ["C", 0.8333, 0.6667, 0.4152], ["C", 0.8333, 0.1667, 0.4152], ["Si", 1.0, 0.5, 0.3743], ["Si", 0.1667, 0.8333, 0.3743], ["Si", 0.0, 0.0, 0.3743], ["Si", 0.1667, 0.3333, 0.3743], ["Si", 0.3333, 0.6667, 0.3743], ["Si", 0.3333, 0.1667, 0.3743], ["Si", 0.5, 0.5, 0.3743], ["Si", 0.6667, 0.8333, 0.3743], ["Si", 0.5, 1.0, 0.3743], ["Si", 0.6667, 0.3333, 0.3743], ["Si", 0.8333, 0.6667, 0.3743], ["Si", 0.8333, 0.1667, 0.3743], ["C", 0.1667, 0.6667, 0.3607], ["C", 0.3333, 0.0, 0.3607], ["C", 0.1667, 0.1667, 0.3607], ["C", 0.3333, 0.5, 0.3607], ["C", 0.5, 0.8333, 0.3607], ["C", 0.5, 0.3333, 0.3607], ["C", 0.6667, 0.6667, 0.3607], ["C", 0.8333, 0.0, 0.3607], ["C", 0.6667, 0.1667, 0.3607], ["C", 0.8333, 0.5, 0.3607], ["C", 0.0, 0.8333, 0.3607], ["C", 0.0, 0.3333, 0.3607], ["H", 0.1667, 0.6667, 0.3376], ["H", 0.3333, 0.0, 0.3376], ["H", 0.1667, 0.1667, 0.3376], ["H", 0.3333, 0.5, 0.3376], ["H", 0.5, 0.8333, 0.3376], ["H", 0.5, 0.3333, 0.3376], ["H", 0.6667, 0.6667, 0.3376], ["H", 0.8333, 0.0, 0.3376], ["H", 0.6667, 0.1667, 0.3376], ["H", 0.8333, 0.5, 0.3376], ["H", 0.0, 0.8333, 0.3376], ["H", 0.0, 0.3333, 0.3376], ["Si", 0.001, 0.4996, 0.9999], ["Si", 0.1656, 0.8347, 0.0005], ["Si", 0.9995, 0.9998, 0.9992], ["Si", 0.1606, 0.3306, 0.9987], ["Si", 0.3365, 0.6751, 0.9997], ["Si", 0.3353, 0.1721, 0.9987], ["Si", 0.4972, 0.5019, 0.9992], ["Si", 0.6673, 0.8335, 0.0005], ["Si", 0.4982, 0.0079, 0.9999], ["Si", 0.6692, 0.337, 0.9992], ["Si", 0.831, 0.6659, 0.0013], ["Si", 0.8299, 0.1662, 0.9982], ["C", 0.1672, 0.669, 0.0133], ["C", 0.3299, 0.003, 0.0133], ["C", 0.1664, 0.1675, 0.0125], ["C", 0.3298, 0.5015, 0.0123], ["C", 0.5022, 0.8394, 0.0134], ["C", 0.5002, 0.3363, 0.0129], ["C", 0.6644, 0.6657, 0.0137], ["C", 0.8341, 0.0011, 0.013], ["C", 0.6668, 0.1697, 0.0133], ["C", 0.8355, 0.5018, 0.0138], ["C", 0.9988, 0.834, 0.0137], ["C", 0.9974, 0.3325, 0.013], ["Si", 0.1668, 0.667, 0.0543], ["Si", 0.3327, 0.0008, 0.0542], ["Si", 0.1667, 0.1669, 0.0538], ["Si", 0.3324, 0.5, 0.0537], ["Si", 0.5005, 0.8347, 0.0542], ["Si", 0.4998, 0.3337, 0.0539], ["Si", 0.666, 0.6661, 0.0545], ["Si", 0.8336, 0.0005, 0.054], ["Si", 0.667, 0.1672, 0.054], ["Si", 0.8337, 0.4999, 0.0544], ["Si", 0.9999, 0.8337, 0.0545], ["Si", 0.9994, 0.333, 0.054], ["C", 0.1667, 0.5, 0.0679], ["C", 0.3333, 0.8333, 0.0679], ["C", 0.1667, 1.0, 0.0679], ["C", 0.3333, 0.3333, 0.0679], ["C", 0.5, 0.6667, 0.0679], ["C", 0.5, 0.1667, 0.0679], ["C", 0.6667, 0.5, 0.0679], ["C", 0.8333, 0.8333, 0.0679], ["C", 0.6667, 1.0, 0.0679], ["C", 0.8333, 0.3333, 0.0679], ["C", 0.0, 0.6667, 0.0679], ["C", 0.0, 0.1667, 0.0679], ["Si", 0.1667, 0.5, 0.1088], ["Si", 0.3333, 0.8333, 0.1088], ["Si", 0.1667, 1.0, 0.1088], ["Si", 0.3333, 0.3333, 0.1088], ["Si", 0.5, 0.6667, 0.1088], ["Si", 0.5, 0.1667, 0.1088], ["Si", 0.6667, 0.5, 0.1088], ["Si", 0.8333, 0.8333, 0.1088], ["Si", 0.6667, 1.0, 0.1088], ["Si", 0.8333, 0.3333, 0.1088], ["Si", 0.0, 0.6667, 0.1088], ["Si", 0.0, 0.1667, 0.1088], ["C", 0.1667, 0.6667, 0.1224], ["C", 0.3333, 0.0, 0.1224], ["C", 0.1667, 0.1667, 0.1224], ["C", 0.3333, 0.5, 0.1224], ["C", 0.5, 0.8333, 0.1224], ["C", 0.5, 0.3333, 0.1224], ["C", 0.6667, 0.6667, 0.1224], ["C", 0.8333, 0.0, 0.1224], ["C", 0.6667, 0.1667, 0.1224], ["C", 0.8333, 0.5, 0.1224], ["C", 0.0, 0.8333, 0.1224], ["C", 0.0, 0.3333, 0.1224], ["Si", 0.1667, 0.6667, 0.1631], ["Si", 0.3333, 0.0, 0.1631], ["Si", 0.1667, 0.1667, 0.1631], ["Si", 0.3333, 0.5, 0.1631], ["Si", 0.5, 0.8333, 0.1631], ["Si", 0.5, 0.3333, 0.1631], ["Si", 0.6667, 0.6667, 0.1631], ["Si", 0.8333, 0.0, 0.1631], ["Si", 0.6667, 0.1667, 0.1631], ["Si", 0.8333, 0.5, 0.1631], ["Si", 0.0, 0.8333, 0.1631], ["Si", 0.0, 0.3333, 0.1631], ["C", 1.0, 0.5, 0.1766], ["C", 0.1667, 0.8333, 0.1766], ["C", 0.0, 0.0, 0.1766], ["C", 0.1667, 0.3333, 0.1766], ["C", 0.3333, 0.6667, 0.1766], ["C", 0.3333, 0.1667, 0.1766], ["C", 0.5, 0.5, 0.1766], ["C", 0.6667, 0.8333, 0.1766], ["C", 0.5, 1.0, 0.1766], ["C", 0.6667, 0.3333, 0.1766], ["C", 0.8333, 0.6667, 0.1766], ["C", 0.8333, 0.1667, 0.1766], ["Si", 1.0, 0.5, 0.2175], ["Si", 0.1667, 0.8333, 0.2175], ["Si", 0.0, 0.0, 0.2175], ["Si", 0.1667, 0.3333, 0.2175], ["Si", 0.3333, 0.6667, 0.2175], ["Si", 0.3333, 0.1667, 0.2175], ["Si", 0.5, 0.5, 0.2175], ["Si", 0.6667, 0.8333, 0.2175], ["Si", 0.5, 1.0, 0.2175], ["Si", 0.6667, 0.3333, 0.2175], ["Si", 0.8333, 0.6667, 0.2175], ["Si", 0.8333, 0.1667, 0.2175], ["C", 0.1667, 0.6667, 0.2311], ["C", 0.3333, 0.0, 0.2311], ["C", 0.1667, 0.1667, 0.2311], ["C", 0.3333, 0.5, 0.2311], ["C", 0.5, 0.8333, 0.2311], ["C", 0.5, 0.3333, 0.2311], ["C", 0.6667, 0.6667, 0.2311], ["C", 0.8333, 0.0, 0.2311], ["C", 0.6667, 0.1667, 0.2311], ["C", 0.8333, 0.5, 0.2311], ["C", 0.0, 0.8333, 0.2311], ["C", 0.0, 0.3333, 0.2311], ["H", 0.1667, 0.6667, 0.2542], ["H", 0.3333, 0.0, 0.2542], ["H", 0.1667, 0.1667, 0.2542], ["H", 0.3333, 0.5, 0.2542], ["H", 0.5, 0.8333, 0.2542], ["H", 0.5, 0.3333, 0.2542], ["H", 0.6667, 0.6667, 0.2542], ["H", 0.8333, 0.0, 0.2542], ["H", 0.6667, 0.1667, 0.2542], ["H", 0.8333, 0.5, 0.2542], ["H", 0.0, 0.8333, 0.2542], ["H", 0.0, 0.3333, 0.2542], ["O", 0.665, 0.1977, 0.8308], ["O", 0.1818, 0.0379, 0.8181], ["Ga", 0.522, 0.6253, 0.7727], ["Ho", 0.5483, 0.1726, 0.66], ["O", 0.9097, 0.8914, 0.7752], ["Ga", 0.8408, 0.6997, 0.7597], ["O", 0.1478, 0.3222, 0.9632], ["Ho", 0.0505, 0.7662, 0.703], ["O", 0.4777, 0.3018, 0.8268], ["O", 0.1583, 0.2418, 0.8523], ["O", 0.5685, 0.7828, 0.7971], ["Ho", 0.2784, 0.2803, 0.8113], ["O", 0.0397, 0.3389, 0.7389], ["O", 0.0026, 0.4968, 0.6259], ["O", 0.1627, 0.1771, 0.7639], ["O", 0.8279, 0.1609, 0.9635], ["O", 0.8256, 0.1592, 0.626], ["O", 0.5952, 0.4023, 0.6837], ["O", 0.4853, 0.0166, 0.9652], ["Ho", 0.1374, 0.9477, 0.7756], ["O", 0.2075, 0.9004, 0.7344], ["O", 0.4173, 0.7144, 0.9051], ["O", 0.3774, 0.5545, 0.8559], ["O", 0.1349, 0.653, 0.8465], ["O", 0.8377, 0.4861, 0.8376], ["Ga", 0.1612, 0.6573, 0.6438], ["O", 0.9859, 0.6923, 0.7896], ["Ga", 0.2528, 0.389, 0.8786], ["Ho", 0.0957, 0.0109, 0.8629], ["Ho", 0.5812, 0.9993, 0.8037], ["O", 0.0031, 0.9925, 0.9633], ["O", 0.7881, 0.3246, 0.7691], ["O", 0.8323, 0.6478, 0.6247], ["Ga", 0.8239, 0.9445, 0.7162], ["O", 0.5244, 0.6243, 0.6802], ["O", 0.8256, 0.0685, 0.8141], ["O", 0.6744, 0.5873, 0.7818], ["Ho", 0.5203, 0.843, 0.6627], ["Ho", 0.9385, 0.1921, 0.663], ["O", 0.4881, 0.5028, 0.9636], ["O", 0.8435, 0.685, 0.6799], ["Ho", 0.6957, 0.1841, 0.7283], ["Ho", 0.8245, 0.8256, 0.9325], ["O", 0.6493, 0.8247, 0.6254], ["Ga", 0.9909, 0.653, 0.9494], ["Ga", 0.7032, 0.0089, 0.8806], ["O", 0.273, 0.003, 0.8854], ["O", 0.1276, 0.4039, 0.9041], ["Ho", 0.8327, 0.486, 0.6582], ["Ho", 0.804, 0.5743, 0.881], ["Ho", 0.7771, 0.8404, 0.8169], ["Ho", 0.1889, 0.0086, 0.9343], ["Ho", 0.9498, 0.1716, 0.7747], ["Ho", 0.5313, 0.3639, 0.9351], ["Ho", 0.676, 0.3836, 0.8024], ["Ho", 0.375, 0.3795, 0.6561], ["Ga", 0.5344, 0.6797, 0.8794], ["O", 0.52, 0.0453, 0.7622], ["Ho", 0.0261, 0.513, 0.763], ["O", 0.1632, 0.8196, 0.6289], ["Ga", 0.1426, 0.2488, 0.7269], ["O", 0.1664, 0.3294, 0.6314], ["O", 0.6678, 0.8236, 0.9652], ["O", 0.7792, 0.0463, 0.7419], ["O", 0.2761, 0.3818, 0.7013], ["O", 0.9707, 0.7103, 0.9133], ["O", 0.153, 0.8271, 0.964], ["O", 0.6403, 0.3584, 0.8932], ["O", 0.3499, 0.694, 0.9644], ["O", 0.009, 0.5075, 0.9641], ["O", 0.2471, 0.6938, 0.7721], ["Ga", 0.3728, 0.5813, 0.7069], ["O", 0.9205, 0.6159, 0.7358], ["O", 0.8646, 0.1866, 0.8795], ["O", 0.5062, 0.9972, 0.6295], ["O", 0.3311, 0.6743, 0.6291], ["O", 0.4044, 0.8707, 0.8326], ["O", 0.6736, 0.3497, 0.9646], ["O", 0.3655, 0.1902, 0.6314], ["O", 0.9176, 0.7791, 0.8475], ["O", 0.056, 0.387, 0.8025], ["O", 0.7459, 0.9647, 0.9164], ["O", 0.058, 0.6074, 0.6771], ["Ho", 0.2999, 0.6357, 0.8137], ["O", 0.76, 0.9479, 0.6788], ["Ho", 0.8239, 0.8224, 0.6474], ["Ho", 0.5095, 0.1838, 0.8647], ["O", 0.3405, 0.1789, 0.9624], ["O", 0.4705, 0.6756, 0.7393], ["O", 0.8364, 0.6686, 0.9654], ["O", 0.0188, 0.0852, 0.7047], ["O", 0.6771, 0.3307, 0.6264], ["Ho", 0.3168, 0.816, 0.8748], ["Ga", 0.6637, 0.5942, 0.6979], ["Ga", 0.9943, 0.6726, 0.8284], ["O", 0.3345, 0.7211, 0.694], ["O", 0.7916, 0.2724, 0.6815], ["O", 0.3672, 0.3734, 0.9068], ["O", 0.3648, 0.4881, 0.7913], ["O", 0.6684, 0.6508, 0.8995], ["O", 0.0278, 0.0245, 0.9077], ["Ho", 0.9628, 0.1921, 0.9263], ["O", 0.5145, 0.5142, 0.6255], ["Ho", 0.3848, 0.8512, 0.7366], ["O", 0.7554, 0.7474, 0.7271], ["Ho", 0.5387, 0.8919, 0.9391], ["Ho", 0.3015, 0.5068, 0.9374], ["Ho", 0.9038, 0.2968, 0.8395], ["O", 0.6635, 0.8472, 0.8582], ["O", 0.5332, 0.0086, 0.8891], ["O", 0.5228, 0.0232, 0.6962], ["O", 0.9944, 0.0099, 0.6283]]}, "structure_after_r2scan": {"lattice_angstrom": [[9.228, 5.328, 0.0], [-9.228, 5.328, 0.0], [0.0, 0.0, 46.305]], "sites_fractional": [["Si", 0.9995, 0.4963, 0.5907], ["Si", 0.1659, 0.833, 0.5932], ["Si", 0.0002, 0.0028, 0.5931], ["Si", 0.166, 0.3314, 0.595], ["Si", 0.3337, 0.6667, 0.5927], ["Si", 0.3402, 0.17, 0.5952], ["Si", 0.5039, 0.5023, 0.5913], ["Si", 0.663, 0.831, 0.5904], ["Si", 0.5008, 0.9983, 0.5934], ["Si", 0.6688, 0.3322, 0.5913], ["Si", 0.8338, 0.6609, 0.5901], ["Si", 0.8301, 0.1634, 0.5913], ["C", 0.1671, 0.6663, 0.5788], ["C", 0.3343, 0.0007, 0.5805], ["C", 0.1705, 0.1677, 0.5807], ["C", 0.3321, 0.499, 0.5797], ["C", 0.4973, 0.8323, 0.5784], ["C", 0.5018, 0.3334, 0.5787], ["C", 0.6689, 0.6672, 0.5774], ["C", 0.8327, 0.9983, 0.5781], ["C", 0.6643, 0.1638, 0.5782], ["C", 0.8345, 0.4963, 0.5771], ["C", 0.0007, 0.8346, 0.5792], ["C", 0.0009, 0.3302, 0.5789], ["Si", 0.167, 0.6668, 0.5377], ["Si", 0.3336, 0.0006, 0.5385], ["Si", 0.1678, 0.1671, 0.5386], ["Si", 0.3322, 0.4994, 0.5382], ["Si", 0.4991, 0.8333, 0.5375], ["Si", 0.4998, 0.3327, 0.5378], ["Si", 0.6671, 0.6668, 0.5371], ["Si", 0.8334, 0.9995, 0.5375], ["Si", 0.6657, 0.1657, 0.5376], ["Si", 0.8333, 0.4989, 0.5369], ["Si", 0.0004, 0.8341, 0.5379], ["Si", 0.0007, 0.3326, 0.5378], ["C", 0.1667, 0.5, 0.524], ["C", 0.3333, 0.8333, 0.524], ["C", 0.1667, 1.0, 0.524], ["C", 0.3333, 0.3333, 0.524], ["C", 0.5, 0.6667, 0.524], ["C", 0.5, 0.1667, 0.524], ["C", 0.6667, 0.5, 0.524], ["C", 0.8333, 0.8333, 0.524], ["C", 0.6667, 1.0, 0.524], ["C", 0.8333, 0.3333, 0.524], ["C", 0.0, 0.6667, 0.524], ["C", 0.0, 0.1667, 0.524], ["Si", 0.1667, 0.5, 0.4831], ["Si", 0.3333, 0.8333, 0.4831], ["Si", 0.1667, 1.0, 0.4831], ["Si", 0.3333, 0.3333, 0.4831], ["Si", 0.5, 0.6667, 0.4831], ["Si", 0.5, 0.1667, 0.4831], ["Si", 0.6667, 0.5, 0.4831], ["Si", 0.8333, 0.8333, 0.4831], ["Si", 0.6667, 1.0, 0.4831], ["Si", 0.8333, 0.3333, 0.4831], ["Si", 0.0, 0.6667, 0.4831], ["Si", 0.0, 0.1667, 0.4831], ["C", 0.1667, 0.6667, 0.4695], ["C", 0.3333, 0.0, 0.4695], ["C", 0.1667, 0.1667, 0.4695], ["C", 0.3333, 0.5, 0.4695], ["C", 0.5, 0.8333, 0.4695], ["C", 0.5, 0.3333, 0.4695], ["C", 0.6667, 0.6667, 0.4695], ["C", 0.8333, 0.0, 0.4695], ["C", 0.6667, 0.1667, 0.4695], ["C", 0.8333, 0.5, 0.4695], ["C", 0.0, 0.8333, 0.4695], ["C", 0.0, 0.3333, 0.4695], ["Si", 0.1667, 0.6667, 0.4287], ["Si", 0.3333, 0.0, 0.4287], ["Si", 0.1667, 0.1667, 0.4287], ["Si", 0.3333, 0.5, 0.4287], ["Si", 0.5, 0.8333, 0.4287], ["Si", 0.5, 0.3333, 0.4287], ["Si", 0.6667, 0.6667, 0.4287], ["Si", 0.8333, 0.0, 0.4287], ["Si", 0.6667, 0.1667, 0.4287], ["Si", 0.8333, 0.5, 0.4287], ["Si", 0.0, 0.8333, 0.4287], ["Si", 0.0, 0.3333, 0.4287], ["C", 1.0, 0.5, 0.4152], ["C", 0.1667, 0.8333, 0.4152], ["C", 0.0, 0.0, 0.4152], ["C", 0.1667, 0.3333, 0.4152], ["C", 0.3333, 0.6667, 0.4152], ["C", 0.3333, 0.1667, 0.4152], ["C", 0.5, 0.5, 0.4152], ["C", 0.6667, 0.8333, 0.4152], ["C", 0.5, 1.0, 0.4152], ["C", 0.6667, 0.3333, 0.4152], ["C", 0.8333, 0.6667, 0.4152], ["C", 0.8333, 0.1667, 0.4152], ["Si", 1.0, 0.5, 0.3743], ["Si", 0.1667, 0.8333, 0.3743], ["Si", 0.0, 0.0, 0.3743], ["Si", 0.1667, 0.3333, 0.3743], ["Si", 0.3333, 0.6667, 0.3743], ["Si", 0.3333, 0.1667, 0.3743], ["Si", 0.5, 0.5, 0.3743], ["Si", 0.6667, 0.8333, 0.3743], ["Si", 0.5, 1.0, 0.3743], ["Si", 0.6667, 0.3333, 0.3743], ["Si", 0.8333, 0.6667, 0.3743], ["Si", 0.8333, 0.1667, 0.3743], ["C", 0.1667, 0.6667, 0.3607], ["C", 0.3333, 0.0, 0.3607], ["C", 0.1667, 0.1667, 0.3607], ["C", 0.3333, 0.5, 0.3607], ["C", 0.5, 0.8333, 0.3607], ["C", 0.5, 0.3333, 0.3607], ["C", 0.6667, 0.6667, 0.3607], ["C", 0.8333, 0.0, 0.3607], ["C", 0.6667, 0.1667, 0.3607], ["C", 0.8333, 0.5, 0.3607], ["C", 0.0, 0.8333, 0.3607], ["C", 0.0, 0.3333, 0.3607], ["H", 0.1667, 0.6667, 0.3376], ["H", 0.3333, 0.0, 0.3376], ["H", 0.1667, 0.1667, 0.3376], ["H", 0.3333, 0.5, 0.3376], ["H", 0.5, 0.8333, 0.3376], ["H", 0.5, 0.3333, 0.3376], ["H", 0.6667, 0.6667, 0.3376], ["H", 0.8333, 0.0, 0.3376], ["H", 0.6667, 0.1667, 0.3376], ["H", 0.8333, 0.5, 0.3376], ["H", 0.0, 0.8333, 0.3376], ["H", 0.0, 0.3333, 0.3376], ["Si", 0.0005, 0.4983, 0.9999], ["Si", 0.1649, 0.8327, 0.0004], ["Si", 0.999, 0.9982, 0.9992], ["Si", 0.1598, 0.3288, 0.9987], ["Si", 0.336, 0.6723, 0.9996], ["Si", 0.3349, 0.1701, 0.9989], ["Si", 0.4967, 0.4998, 0.999], ["Si", 0.6674, 0.8319, 0.0006], ["Si", 0.498, 0.0055, 0.9995], ["Si", 0.6692, 0.3356, 0.9991], ["Si", 0.8304, 0.6647, 0.0014], ["Si", 0.8299, 0.1646, 0.9981], ["C", 0.1673, 0.6675, 0.0132], ["C", 0.3299, 0.0012, 0.013], ["C", 0.1661, 0.166, 0.0124], ["C", 0.3295, 0.4995, 0.0122], ["C", 0.5019, 0.8375, 0.0132], ["C", 0.5, 0.3348, 0.0128], ["C", 0.6637, 0.664, 0.0136], ["C", 0.8338, 0.9998, 0.0129], ["C", 0.6663, 0.168, 0.013], ["C", 0.8351, 0.5006, 0.0137], ["C", 0.9986, 0.8326, 0.0136], ["C", 0.997, 0.3312, 0.0129], ["Si", 0.1668, 0.6668, 0.0542], ["Si", 0.3326, 0.0004, 0.0541], ["Si", 0.1666, 0.1665, 0.0538], ["Si", 0.3323, 0.4996, 0.0537], ["Si", 0.5006, 0.8344, 0.0541], ["Si", 0.4998, 0.3334, 0.0539], ["Si", 0.6658, 0.6657, 0.0544], ["Si", 0.8336, 0.0003, 0.0539], ["Si", 0.6669, 0.1669, 0.0538], ["Si", 0.8336, 0.4997, 0.0543], ["Si", 0.9999, 0.8334, 0.0544], ["Si", 0.9992, 0.3328, 0.0539], ["C", 0.1667, 0.5, 0.0679], ["C", 0.3333, 0.8333, 0.0679], ["C", 0.1667, 1.0, 0.0679], ["C", 0.3333, 0.3333, 0.0679], ["C", 0.5, 0.6667, 0.0679], ["C", 0.5, 0.1667, 0.0679], ["C", 0.6667, 0.5, 0.0679], ["C", 0.8333, 0.8333, 0.0679], ["C", 0.6667, 1.0, 0.0679], ["C", 0.8333, 0.3333, 0.0679], ["C", 0.0, 0.6667, 0.0679], ["C", 0.0, 0.1667, 0.0679], ["Si", 0.1667, 0.5, 0.1088], ["Si", 0.3333, 0.8333, 0.1088], ["Si", 0.1667, 1.0, 0.1088], ["Si", 0.3333, 0.3333, 0.1088], ["Si", 0.5, 0.6667, 0.1088], ["Si", 0.5, 0.1667, 0.1088], ["Si", 0.6667, 0.5, 0.1088], ["Si", 0.8333, 0.8333, 0.1088], ["Si", 0.6667, 1.0, 0.1088], ["Si", 0.8333, 0.3333, 0.1088], ["Si", 0.0, 0.6667, 0.1088], ["Si", 0.0, 0.1667, 0.1088], ["C", 0.1667, 0.6667, 0.1224], ["C", 0.3333, 0.0, 0.1224], ["C", 0.1667, 0.1667, 0.1224], ["C", 0.3333, 0.5, 0.1224], ["C", 0.5, 0.8333, 0.1224], ["C", 0.5, 0.3333, 0.1224], ["C", 0.6667, 0.6667, 0.1224], ["C", 0.8333, 0.0, 0.1224], ["C", 0.6667, 0.1667, 0.1224], ["C", 0.8333, 0.5, 0.1224], ["C", 0.0, 0.8333, 0.1224], ["C", 0.0, 0.3333, 0.1224], ["Si", 0.1667, 0.6667, 0.1631], ["Si", 0.3333, 0.0, 0.1631], ["Si", 0.1667, 0.1667, 0.1631], ["Si", 0.3333, 0.5, 0.1631], ["Si", 0.5, 0.8333, 0.1631], ["Si", 0.5, 0.3333, 0.1631], ["Si", 0.6667, 0.6667, 0.1631], ["Si", 0.8333, 0.0, 0.1631], ["Si", 0.6667, 0.1667, 0.1631], ["Si", 0.8333, 0.5, 0.1631], ["Si", 0.0, 0.8333, 0.1631], ["Si", 0.0, 0.3333, 0.1631], ["C", 1.0, 0.5, 0.1766], ["C", 0.1667, 0.8333, 0.1766], ["C", 0.0, 0.0, 0.1766], ["C", 0.1667, 0.3333, 0.1766], ["C", 0.3333, 0.6667, 0.1766], ["C", 0.3333, 0.1667, 0.1766], ["C", 0.5, 0.5, 0.1766], ["C", 0.6667, 0.8333, 0.1766], ["C", 0.5, 1.0, 0.1766], ["C", 0.6667, 0.3333, 0.1766], ["C", 0.8333, 0.6667, 0.1766], ["C", 0.8333, 0.1667, 0.1766], ["Si", 1.0, 0.5, 0.2175], ["Si", 0.1667, 0.8333, 0.2175], ["Si", 0.0, 0.0, 0.2175], ["Si", 0.1667, 0.3333, 0.2175], ["Si", 0.3333, 0.6667, 0.2175], ["Si", 0.3333, 0.1667, 0.2175], ["Si", 0.5, 0.5, 0.2175], ["Si", 0.6667, 0.8333, 0.2175], ["Si", 0.5, 1.0, 0.2175], ["Si", 0.6667, 0.3333, 0.2175], ["Si", 0.8333, 0.6667, 0.2175], ["Si", 0.8333, 0.1667, 0.2175], ["C", 0.1667, 0.6667, 0.2311], ["C", 0.3333, 0.0, 0.2311], ["C", 0.1667, 0.1667, 0.2311], ["C", 0.3333, 0.5, 0.2311], ["C", 0.5, 0.8333, 0.2311], ["C", 0.5, 0.3333, 0.2311], ["C", 0.6667, 0.6667, 0.2311], ["C", 0.8333, 0.0, 0.2311], ["C", 0.6667, 0.1667, 0.2311], ["C", 0.8333, 0.5, 0.2311], ["C", 0.0, 0.8333, 0.2311], ["C", 0.0, 0.3333, 0.2311], ["H", 0.1667, 0.6667, 0.2542], ["H", 0.3333, 0.0, 0.2542], ["H", 0.1667, 0.1667, 0.2542], ["H", 0.3333, 0.5, 0.2542], ["H", 0.5, 0.8333, 0.2542], ["H", 0.5, 0.3333, 0.2542], ["H", 0.6667, 0.6667, 0.2542], ["H", 0.8333, 0.0, 0.2542], ["H", 0.6667, 0.1667, 0.2542], ["H", 0.8333, 0.5, 0.2542], ["H", 0.0, 0.8333, 0.2542], ["H", 0.0, 0.3333, 0.2542], ["O", 0.6612, 0.1907, 0.8297], ["O", 0.1812, 0.0293, 0.8185], ["Ga", 0.5143, 0.6143, 0.7734], ["Ho", 0.5517, 0.1716, 0.6595], ["O", 0.9097, 0.8862, 0.7761], ["Ga", 0.8382, 0.6924, 0.7604], ["O", 0.147, 0.3191, 0.9631], ["Ho", 0.0427, 0.769, 0.704], ["O", 0.4777, 0.296, 0.8262], ["O", 0.1607, 0.2323, 0.8524], ["O", 0.5621, 0.7731, 0.7976], ["Ho", 0.2781, 0.2704, 0.8118], ["O", 0.0333, 0.3206, 0.7394], ["O", 0.0037, 0.4984, 0.6265], ["O", 0.1647, 0.1664, 0.7645], ["O", 0.8286, 0.157, 0.9632], ["O", 0.8225, 0.1581, 0.6261], ["O", 0.5935, 0.3944, 0.6843], ["O", 0.4849, 0.0102, 0.9646], ["Ho", 0.135, 0.9357, 0.7766], ["O", 0.2068, 0.8949, 0.7351], ["O", 0.415, 0.7121, 0.9048], ["O", 0.3736, 0.5473, 0.8562], ["O", 0.1397, 0.6536, 0.8455], ["O", 0.8366, 0.477, 0.8383], ["Ga", 0.1611, 0.6618, 0.644], ["O", 0.9801, 0.682, 0.7901], ["Ga", 0.2484, 0.3807, 0.8788], ["Ho", 0.0934, 0.0023, 0.8634], ["Ho", 0.581, 0.9923, 0.8029], ["O", 0.0025, 0.9897, 0.9631], ["O", 0.7755, 0.3232, 0.7673], ["O", 0.8312, 0.6453, 0.6251], ["Ga", 0.8205, 0.9343, 0.7162], ["O", 0.5224, 0.6173, 0.6803], ["O", 0.8196, 0.0554, 0.8137], ["O", 0.6721, 0.5842, 0.7832], ["Ho", 0.5179, 0.8406, 0.6622], ["Ho", 0.9372, 0.1838, 0.6616], ["O", 0.4863, 0.4973, 0.9632], ["O", 0.8381, 0.6796, 0.6801], ["Ho", 0.6923, 0.1717, 0.7277], ["Ho", 0.823, 0.8212, 0.9327], ["O", 0.6484, 0.8228, 0.6258], ["Ga", 0.9875, 0.6496, 0.9495], ["Ga", 0.7027, 0.0007, 0.8804], ["O", 0.2721, 0.997, 0.885], ["O", 0.1245, 0.3957, 0.9046], ["Ho", 0.8349, 0.4851, 0.6582], ["Ho", 0.7998, 0.5671, 0.8817], ["Ho", 0.7695, 0.8281, 0.8171], ["Ho", 0.1862, 0.0067, 0.9352], ["Ho", 0.9502, 0.1519, 0.7745], ["Ho", 0.5276, 0.3562, 0.9357], ["Ho", 0.678, 0.3812, 0.8027], ["Ho", 0.3702, 0.3715, 0.6553], ["Ga", 0.53, 0.6716, 0.8798], ["O", 0.5189, 0.0292, 0.7612], ["Ho", 0.0187, 0.4957, 0.7627], ["O", 0.1627, 0.8219, 0.6288], ["Ga", 0.1414, 0.2356, 0.7269], ["O", 0.1651, 0.3259, 0.6315], ["O", 0.6687, 0.821, 0.9652], ["O", 0.7782, 0.0375, 0.7421], ["O", 0.2713, 0.3714, 0.7012], ["O", 0.9632, 0.701, 0.9132], ["O", 0.1506, 0.8251, 0.9636], ["O", 0.6347, 0.3512, 0.893], ["O", 0.3497, 0.6871, 0.9642], ["O", 0.0086, 0.506, 0.964], ["O", 0.2391, 0.6818, 0.772], ["Ga", 0.3705, 0.5724, 0.7065], ["O", 0.9234, 0.6149, 0.7363], ["O", 0.8667, 0.1763, 0.8785], ["O", 0.5057, 0.996, 0.6296], ["O", 0.3305, 0.6762, 0.6295], ["O", 0.406, 0.866, 0.8316], ["O", 0.6736, 0.3478, 0.9644], ["O", 0.3654, 0.1881, 0.6314], ["O", 0.9129, 0.7704, 0.8477], ["O", 0.0374, 0.3657, 0.801], ["O", 0.7429, 0.9586, 0.9165], ["O", 0.0592, 0.6192, 0.6776], ["Ho", 0.3015, 0.6364, 0.8137], ["O", 0.7607, 0.944, 0.6789], ["Ho", 0.8196, 0.8164, 0.6472], ["Ho", 0.5075, 0.1789, 0.8645], ["O", 0.3396, 0.1758, 0.9624], ["O", 0.4619, 0.6608, 0.7398], ["O", 0.8351, 0.6674, 0.9654], ["O", 0.0192, 0.0645, 0.7063], ["O", 0.6788, 0.3312, 0.6267], ["Ho", 0.32, 0.8154, 0.8741], ["Ga", 0.6595, 0.5847, 0.6976], ["Ga", 0.9912, 0.6645, 0.8289], ["O", 0.3367, 0.7155, 0.694], ["O", 0.7938, 0.2682, 0.6812], ["O", 0.3621, 0.3644, 0.9072], ["O", 0.3579, 0.4795, 0.7926], ["O", 0.6652, 0.6441, 0.9], ["O", 0.0255, 0.0184, 0.9077], ["Ho", 0.9619, 0.1857, 0.9266], ["O", 0.5105, 0.5111, 0.626], ["Ho", 0.3763, 0.8385, 0.7364], ["O", 0.7523, 0.7378, 0.7275], ["Ho", 0.5365, 0.882, 0.9398], ["Ho", 0.2996, 0.4991, 0.9376], ["Ho", 0.893, 0.2803, 0.8384], ["O", 0.6605, 0.837, 0.858], ["O", 0.5341, 0.0058, 0.8868], ["O", 0.5232, 0.0172, 0.6954], ["O", 0.9883, 0.0062, 0.6289]]}, "definitions": "The barrier for holes is the channel's valence edge less the insulator's, and that for electrons is the insulator's conduction edge less the channel's. By our own rule, the glass's valence edge passes over one filled level for every 20 anions, which in oxides usually puts it 0.2 to 0.7 eV under the highest, and with nitrogen can put it further. Its conduction edge passes over up to as many empty levels that are spread over fewer than ten atoms.", "run_times": ["r²SCAN and HSE06 on the channel's crystal in our DFT code (8 atoms): 8 s on 16 vCPUs (Intel Xeon).", "melt, quench and vibrations of the glass with PET-MAD, 6 runs (100 atoms): 2,254 to 2,942 s each on 4 vCPUs (AMD EPYC).", "r²SCAN relaxation of the glass in our DFT code, 6 runs (100 atoms): 134 to 312 s each on 16 vCPUs (AMD EPYC, Intel Xeon).", "levels of the glass in our DFT code, once with HSE06 and twice with dielectric-dependent PBE0, 6 runs (100 atoms): 242 to 301 s each on 16 vCPUs (AMD EPYC).", "melt and quench of the insulator on the channel with PET-MAD, 10 runs (280 atoms): 813 to 2,110 s each on 16 vCPUs (AMD EPYC, Intel Xeon).", "r²SCAN relaxation of the stack in our DFT code, 10 runs (376 atoms): 216 to 503 s each on 16 vCPUs (AMD EPYC, Intel Xeon)."]}